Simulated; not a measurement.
{"step": "CH2CH* → C2H2* + H*", "face": "D0₂₃-ZrAl₃(110)", "about": "Part of a network of reactions for the thermal atomic layer deposition of ZrAl3 on itself. The slab was cut from the crystal at rev-vdW-DF2's lattice (a = 4.007, c = 17.296 Å), and is 8.6 Å thick, with its lowest 57% of atoms held and Al outermost. In rev-vdW-DF2 it had the lowest surface energy of 26 endings of 5 low-index faces that aren't polar, each in its smallest cell, at chemical potentials midway between those of the film's equilibria with its two neighbouring solids. In rev-vdW-DF2's tests of this slab with Cl, CO and an adatom, a finer k-mesh than the energies' moved an energy of adsorption by up to 0.03 eV (1.9%), a wider cell (where the site was the same) by 0.01 eV (0.7%), and more held layers by 0.05 eV (3.6%), where the percentages are of those energies' mean size. The film is taken to be this form of the crystal, though it may grow in another, or be amorphous.", "method": "Plane-wave PAW DFT in our DFT code. rev-vdW-DF2 made the structures and vibrations, from starts that learned potentials proposed, and r²SCAN+rVV10, optB88-vdW and RPBE are single points on those structures. optB88-vdW is close kin to rev-vdW-DF2, so their agreement shows little, and RPBE has no dispersion, so it binds large fragments too weakly. A star marks what is adsorbed. Each fragment is alone in its cell on a clean face, where a film that grows is crowded and rough. Energies are electronic, with no zero-point energy unless they say so. The slab is Al66Zr18, with its lowest 48 atoms held, in a cell of 1.47 nm² by 25 Å, with a dipole correction. Its k-mesh is 2×2 shifted for structures and 3×3 shifted for energies, which are extrapolated from a Gaussian smearing of 0.2 eV. Each energy had a search for lower electronic states. rev-vdW-DF2's also tested for a magnet, and the other methods have spin only where it found one. Wavenumbers are with the slab held still, so by the reduced mass the stretch of a bond to one of its atoms is too low, by up to about half where that atom is much the lighter. Reactants and products are each at their lowest found, and apart, from runs that aren't among those timed here. Atoms count as bonded within 1.22 times the sum of their covalent radii plus 0.1 Å, and hollows of different stacking aren't told apart.", "search": "The learned potential PET-MAD began 18 scans and 40 guesses with the bonds half made, and refined the lowest, which it also tried at 24 other places. Another learned potential climbed from 32 copies of the lowest tops. DFT tried 3 of the lowest paths, and a lower one may exist. Moves between sites and conformers are taken to be faster than the step. One calculator jumped between all these structures, which is the likely cause of any warning on its trajectory's energy.", "known_errors": ["Against 15 barriers of small molecules on Ru, Rh, Ir and NiAl, derived from measurements (three are those of functionals that match molecular beams, one of them RPBE), the mean absolute error was 0.41 eV (46% of the mean size) in rev-vdW-DF2, 0.50 (55%) in r²SCAN+rVV10, 0.35 (39%) in optB88-vdW and 0.16 (18%) in RPBE. On average rev-vdW-DF2 put the 7 from the gas 0.56 eV (77%) too low, the 5 splittings on the surface 0.29 eV (31%) too low and the 3 recombinations 0.28 eV (22%) too high. In rev-vdW-DF2, 29 differences between them of over 0.2 eV (0.87 on average) were 58% off, and 86% had the right sign. So rev-vdW-DF2 missed our pass mark (0.2 eV and 25%, with differences under 50% off and 85% right in sign). RPBE met it. Trends between faces are barely tested. No measured case had a halogen, a precursor or a large ligand, or was on Mo or a silicide.", "A random 162 steps were searched again on PET-MAD alone, about three times as hard and from another seed. In rev-vdW-DF2 its top was over 0.1 eV lower (about 14% of a typical barrier) in 24, and that much higher in 11. Only 10 of the lower ones were converged saddles that lead to the products, and those were at most 0.5 eV lower.", "As a test of the program alone, VASP made r²SCAN+rVV10 single points on the same structures for 1099 steps of smaller fragments without spin. Its barriers differed from our DFT code's by a mean 0.004 eV (0.6% of their mean size), and by at most 0.03."], "outcome": "The top is a saddle that was converged on DFT's forces, with a negative curvature along its mode. DFT relaxations from its two sides gave the structures before and after it. Those could stop at 0.05 eV/Å, so either may be a shelf and no true minimum.", "top_above_the_reactants_eV": {"rev-vdW-DF2": 0.82, "r²SCAN+rVV10": 0.95, "optB88-vdW": 0.89, "RPBE": 1.11, "range": "0.29 eV, 31% of their mean size (0.13 eV without RPBE)"}, "reaction_energy_eV": {"rev-vdW-DF2": -0.18, "r²SCAN+rVV10": -0.27, "optB88-vdW": -0.15, "RPBE": 0.09, "range": "0.36 eV, 209% of their mean size (0.12 eV without RPBE)", "signs": "differ, but only by RPBE's"}, "rates": {"about": "By transition-state theory, at kT/h over the highest in free energy of the top and the two sides, with no tunnelling, diffusion or count of equivalent paths. Where two fragments meet, a constant is per site, and is to be multiplied by both coverages. The adsorbate's atoms vibrate harmonically on a rigid slab, with imaginary modes and those under 50 cm⁻¹ raised to that, which understates the entropy of what is loosely bound.", "°C": [200, 300, 400], "forward": {"rev-vdW-DF2_zero_point_change_to_the_top_eV": -0.17, "rev-vdW-DF2_prefactor_over_the_top_at_300_°C_per_s": "2.4e+12", "log10_rate_constant_per_s": {"rev-vdW-DF2": [5.4, 6.7, 7.5], "r²SCAN+rVV10": [4.1, 5.6, 6.6], "optB88-vdW": [4.7, 6.1, 7.0], "RPBE": [2.3, 4.1, 5.4], "range": [3.1, 2.6, 2.1], "range_without_RPBE": [1.3, 1.1, 0.9]}}, "backward": {"rev-vdW-DF2_zero_point_change_to_the_top_eV": -0.03, "rev-vdW-DF2_prefactor_over_the_top_at_300_°C_per_s": "1.3e+13", "log10_rate_constant_per_s": {"rev-vdW-DF2": [2.6, 4.5, 5.8], "r²SCAN+rVV10": [0.4, 2.6, 4.2], "optB88-vdW": [2.3, 4.2, 5.6], "RPBE": [2.5, 4.4, 5.7], "range": [2.2, 1.9, 1.6], "range_without_RPBE": [2.2, 1.9, 1.6]}}}, "in_rev-vdW-DF2": {"apart": {"CH2CH*": "C to 2 Al; C to 1 Al", "C2H2*": "C to 2 Al and 1 Zr (×2)", "H*": "H to 2 Al"}, "along_the_path": {"before": {"eV_against_the_top_on_the_structures_mesh": -0.02, "parting_C3–H4_Å": 1.25, "bonded": "C to 1 Al and 1 Zr (×2); H to 1 Zr"}, "top": {"eV_against_the_top_on_the_structures_mesh": 0.0, "parting_C3–H4_Å": 1.42, "bonded": "C to 1 Al and 1 Zr (×2); H to 1 Zr"}, "after": {"eV_against_the_top_on_the_structures_mesh": -0.35, "parting_C3–H4_Å": 2.31, "bonded": "C to 1 Al and 1 Zr (×2); H to 2 Al and 1 Zr"}}, "at_the_top": {"bonds_to_the_slab_Å": {"C1–Al(s)": [1.96], "C1–Zr(s)": [2.54], "C3–Al(s)": [2.01], "C3–Zr(s)": [2.57], "H4–Zr(s)": [2.01]}, "own_bonds_Å": {"C1–H2": 1.1, "C1–C3": 1.43, "C3–H5": 1.1}, "bader_charge_e": -2.0, "bader_charges_e": {"C1": -0.91, "H2": 0.0, "C3": -0.76, "H4": -0.37, "H5": 0.03}, "work_function_eV": {"clean": 4.21, "with_it": 4.14}, "d_band_centre_of_the_bonded_atoms_when_clean_eV": 1.24, "largest_move_of_a_slab_atom_Å": 0.32, "wavenumbers_cm-1": "674i 235 269 356 457 505 544 744 947 1013 1158 1193 1445 2921 2956", "structure_Å": "C1 0.00 0.00 1.02; H2 0.10 -0.90 1.65; C3 1.01 1.01 1.08; H4 2.11 0.79 0.21; H5 1.74 0.99 1.90; Zr(s) 1.02 0.05 -1.31; Al(s) -1.66 0.53 0.13; Al(s) 0.41 2.71 0.18"}}, "run_times": ["a search for a fragment's poses with the learned potential PET-MAD (89 atoms): 187 s on 16 vCPUs (Intel Xeon).", "a search for a step's saddles with the learned potential PET-MAD (89 atoms): 726 s on 16 vCPUs (AMD EPYC).", "rev-vdW-DF2 search for a saddle and its ends in our DFT code, with the learned potential PET-MAD choosing the steps, 2 runs (89 atoms): 250 to 965 s each on 16 vCPUs (Intel Xeon).", "rev-vdW-DF2 relaxation of a slab in our DFT code (84 atoms): 34 s on 16 vCPUs (Intel Xeon).", "rev-vdW-DF2 single point on a slab in our DFT code, with a search for lower electronic states, 3 runs (84 to 89 atoms): 63 to 449 s each on 16 vCPUs (AMD EPYC, Intel Xeon).", "r²SCAN+rVV10 single point on a slab in our DFT code, with a search for lower electronic states, 2 runs (84 to 89 atoms): 99 to 245 s each on 16 vCPUs (AMD EPYC, Intel Xeon).", "optB88-vdW single point on a slab in our DFT code, with a search for lower electronic states, 2 runs (84 to 89 atoms): 47 to 56 s each on 16 vCPUs (AMD EPYC).", "RPBE single point on a slab in our DFT code, with a search for lower electronic states, 2 runs (84 to 89 atoms): 31 to 53 s each on 16 vCPUs (AMD EPYC, Intel Xeon).", "searches for saddles and their ends with a learned potential, and not DFT (89 atoms): 24 s on one shared H100.", "rev-vdW-DF2 force constants of an adsorbate by finite differences in our DFT code (89 atoms): 308 s on 16 vCPUs (AMD EPYC)."]}